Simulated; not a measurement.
{"material": "amorphous Hf₀.₇Ti₀.₃O₂ on Ge", "family": "amorphous insulators on silicon, germanium and other cubic channels", "design": {"channel": "Ge", "host": "Hf", "guest": "Ti", "share": 0.3, "nitrogen": 0}, "what": "one periodic stack of amorphous Hf₀.₇Ti₀.₃O₂ and Ge(001), with two interfaces", "formula": "Hf28Ti12Ge88O96", "method": "A stack is periodic, with two abrupt interfaces on Ge(001), and has no native oxide, interlayer, hydrogen or fixed charge. The insulator has just enough extra anions to take the electrons of the faces' cut bonds. The insulator was melted and quenched between the faces by the learned potential PET-MAD, with every mass set to 25 u, under restraints that keep the channel whole, its back bonds free of anions, the anions apart and the film unpolarised. Then r²SCAN relaxed it for up to about eight steps at one k-point, with the channel's inner planes held, and lined up the two sides by the potentials at their atoms. The insulator's edges are medians over 6 cells of the glass alone, which PET-MAD quenched and r²SCAN relaxed. They are from PBE0 with 1/ε∞ of exact exchange, in one snapshot of PET-MAD's zero-point and 300 K vibrations. The channel's edges are HSE06's at r²SCAN's lattice, with the valence edge raised as spin–orbit coupling raises r²SCAN's. The code is our DFT code, but for the channel's lattice and spin–orbit shift and the glass's ε∞, which are VASP's.", "check_against_measurements": {"summary": "This method failed its check, against internal photoemission from one group on 12 channels and photoemission from seven groups on silicon. Between channels, a change in the insulator's conduction edge over the channel's valence edge was 0.68 eV off (root mean square), where 0.5 was allowed and predicting no change gives 0.70. A change of insulator was 0.69 eV off for electrons, against 0.64, and 0.87 for holes, against 0.92. Without silica, both were about twice as far off as predicting no change. Against internal photoemission, the conduction edges of insulators other than silica lay 0.5 eV too low on silicon, on average, and 0.5 eV too high on germanium. Barriers for holes were 0.7 eV too high on average, and Al₂O₃'s and HfO₂'s on silicon 0.9 to 2.3 eV too high. Nine of the alloy channels weren't compared, SiGe among them. The channel's gap, which the barrier for electrons subtracts, is unchecked, as are the density, the permittivity and the bonds.", "properties": {}}, "caveats": ["The potential feels no long-range field, and it sets where the ions near the interface end up, and so the interface's dipole. Melting eight pairs again in r²SCAN moved their mean barriers by up to 0.7 eV, and the standard errors leave that out.", "A stack has a gap if r²SCAN gives it over 0.3 eV at its one k-point. The others are averaged in, and the mean is unsound if they are the majority.", "By our own rule, a cell is partly crystallised if its cations' strongest Bragg peak is over half a perfect crystal's. Glassy ones have 0.15 to 0.4 of it, and some lie between.", "The hybrid's gaps of these glasses can miss those of real films by about 2 eV either way. Silica's is 9.9 eV against a measured 8.9 (Afanas'ev and Stesmans, 2000)."], "against_photoemission": "This very pair wasn't compared. In the check's HfO₂ on Ge, the insulator's conduction edge over the channel's valence edge is 0.52 eV above one group's measured value, and the barrier for holes is within 0.1 eV of what follows from that group's gap of the insulator. This design may miss by another amount.", "this_stack": {"electron_barrier_ev": 1.478, "hole_barrier_ev": 3.195, "r2scan_gap_at_one_k_point_ev": 0.835}, "mean_of_all_stacks": {"electron_barrier_ev": 1.881, "hole_barrier_ev": 2.792, "percent_with_a_gap": 90.0}, "partly_crystallised": false, "strongest_bragg_peak_of_the_cations": 0.218, "mean_atom_of_the_channel_faces": {"bonds_to_insulator_anions": 2.0, "bonds_to_insulator_cations": 0.0, "bonds_along_the_face": 0.0, "share_with_under_four_bonds": 0.0}, "largest_force_left_ev_angstrom": 0.079, "quench_ps": 13.8, "structure_from_learned_potential": {"lattice_angstrom": [[11.361, 0.0, 0.0], [0.0, 11.361, 0.0], [0.0, 0.0, 31.301]], "sites_fractional": [["Ge", 0.9847, 0.9823, 0.4612], ["Ge", 0.2698, 0.2692, 0.4532], ["Ge", 0.032, 0.5333, 0.4622], ["Ge", 0.2421, 0.7437, 0.457], ["Ge", 0.5299, 0.0458, 0.4504], ["Ge", 0.7361, 0.2455, 0.4466], ["Ge", 0.4929, 0.4617, 0.4603], ["Ge", 0.7865, 0.7601, 0.4559], ["Ge", 0.1289, 0.3869, 0.4124], ["Ge", 0.38, 0.1351, 0.4046], ["Ge", 0.1287, 0.8794, 0.4113], ["Ge", 0.3865, 0.622, 0.4162], ["Ge", 0.6203, 0.3778, 0.4037], ["Ge", 0.8824, 0.1247, 0.4109], ["Ge", 0.6325, 0.8757, 0.4153], ["Ge", 0.8924, 0.6281, 0.4085], ["Ge", 0.0057, 0.2552, 0.3662], ["Ge", 0.2515, 0.0026, 0.3643], ["Ge", 0.0071, 0.7562, 0.3629], ["Ge", 0.2561, 0.5065, 0.3658], ["Ge", 0.5012, 0.2547, 0.3591], ["Ge", 0.7529, 0.999, 0.3655], ["Ge", 0.5042, 0.7516, 0.3678], ["Ge", 0.7557, 0.5057, 0.3643], ["Ge", 0.125, 0.125, 0.3176], ["Ge", 0.375, 0.375, 0.3176], ["Ge", 0.125, 0.625, 0.3176], ["Ge", 0.375, 0.875, 0.3176], ["Ge", 0.625, 0.125, 0.3176], ["Ge", 0.875, 0.375, 0.3176], ["Ge", 0.625, 0.625, 0.3176], ["Ge", 0.875, 0.875, 0.3176], ["Ge", 0.0, 0.0, 0.2722], ["Ge", 0.25, 0.25, 0.2722], ["Ge", 0.0, 0.5, 0.2722], ["Ge", 0.25, 0.75, 0.2722], ["Ge", 0.5, 0.0, 0.2722], ["Ge", 0.75, 0.25, 0.2722], ["Ge", 0.5, 0.5, 0.2722], ["Ge", 0.75, 0.75, 0.2722], ["Ge", 0.125, 0.375, 0.2268], ["Ge", 0.375, 0.125, 0.2268], ["Ge", 0.125, 0.875, 0.2268], ["Ge", 0.375, 0.625, 0.2268], ["Ge", 0.625, 0.375, 0.2268], ["Ge", 0.875, 0.125, 0.2268], ["Ge", 0.625, 0.875, 0.2268], ["Ge", 0.875, 0.625, 0.2268], ["Ge", 0.0, 0.25, 0.1815], ["Ge", 0.25, 0.0, 0.1815], ["Ge", 0.0, 0.75, 0.1815], ["Ge", 0.25, 0.5, 0.1815], ["Ge", 0.5, 0.25, 0.1815], ["Ge", 0.75, 0.0, 0.1815], ["Ge", 0.5, 0.75, 0.1815], ["Ge", 0.75, 0.5, 0.1815], ["Ge", 0.125, 0.125, 0.1361], ["Ge", 0.375, 0.375, 0.1361], ["Ge", 0.125, 0.625, 0.1361], ["Ge", 0.375, 0.875, 0.1361], ["Ge", 0.625, 0.125, 0.1361], ["Ge", 0.875, 0.375, 0.1361], ["Ge", 0.625, 0.625, 0.1361], ["Ge", 0.875, 0.875, 0.1361], ["Ge", 0.0051, 0.9957, 0.0877], ["Ge", 0.2506, 0.248, 0.0897], ["Ge", 0.0028, 0.5002, 0.0882], ["Ge", 0.2526, 0.744, 0.0911], ["Ge", 0.5053, 0.9979, 0.0891], ["Ge", 0.7577, 0.2419, 0.0897], ["Ge", 0.5057, 0.5005, 0.0907], ["Ge", 0.7511, 0.7445, 0.0881], ["Ge", 0.1334, 0.3779, 0.0427], ["Ge", 0.3767, 0.1219, 0.045], ["Ge", 0.1271, 0.8567, 0.0439], ["Ge", 0.3833, 0.628, 0.0459], ["Ge", 0.6324, 0.372, 0.0481], ["Ge", 0.8859, 0.1237, 0.0402], ["Ge", 0.6282, 0.8706, 0.0418], ["Ge", 0.8748, 0.6178, 0.0405], ["Ge", 0.0093, 0.2611, 0.9942], ["Ge", 0.2782, 0.9625, 0.004], ["Ge", 0.9796, 0.7598, 0.9941], ["Ge", 0.279, 0.4928, 0.9989], ["Ge", 0.4812, 0.2787, 0.0052], ["Ge", 0.7698, 0.9807, 0.997], ["Ge", 0.4863, 0.7596, 0.9954], ["Ge", 0.7814, 0.4541, 0.9985], ["O", 0.3919, 0.0635, 0.817], ["Hf", 0.2676, 0.002, 0.6229], ["O", 0.2373, 0.8336, 0.6406], ["Hf", 0.274, 0.3671, 0.851], ["O", 0.7124, 0.0082, 0.9463], ["O", 0.6401, 0.6606, 0.5957], ["O", 0.1318, 0.7973, 0.5675], ["Hf", 0.9976, 0.8952, 0.5719], ["Hf", 0.7951, 0.2215, 0.835], ["Hf", 0.1946, 0.0708, 0.8228], ["O", 0.9837, 0.5984, 0.8152], ["O", 0.6237, 0.175, 0.8062], ["O", 0.2242, 0.8896, 0.8156], ["Hf", 0.9068, 0.9547, 0.6877], ["O", 0.7851, 0.7751, 0.6869], ["Ti", 0.7542, 0.4276, 0.8943], ["Hf", 0.6524, 0.5063, 0.7982], ["Ti", 0.2113, 0.1388, 0.9229], ["O", 0.3841, 0.87, 0.977], ["O", 0.1323, 0.5492, 0.5803], ["O", 0.7344, 0.0061, 0.6958], ["Hf", 0.9399, 0.7086, 0.8822], ["O", 0.8785, 0.5416, 0.8841], ["O", 0.8584, 0.7948, 0.5636], ["Hf", 0.5079, 0.6411, 0.8876], ["Hf", 0.6741, 0.1141, 0.7409], ["O", 0.1238, 0.7134, 0.8717], ["O", 0.3664, 0.3398, 0.6945], ["O", 0.322, 0.8187, 0.7333], ["O", 0.8256, 0.0626, 0.8627], ["Ti", 0.3817, 0.9435, 0.5283], ["O", 0.2939, 0.8356, 0.4986], ["O", 0.568, 0.223, 0.9637], ["O", 0.9314, 0.1195, 0.6673], ["Hf", 0.5208, 0.1933, 0.9048], ["O", 0.7165, 0.4722, 0.9476], ["O", 0.9007, 0.3262, 0.8743], ["O", 0.182, 0.2094, 0.4957], ["O", 0.0251, 0.0535, 0.8148], ["O", 0.517, 0.3809, 0.7802], ["O", 0.2623, 0.0579, 0.5564], ["O", 0.6401, 0.1412, 0.4714], ["Ti", 0.8906, 0.9731, 0.8054], ["Hf", 0.292, 0.1782, 0.7055], ["O", 0.2555, 0.009, 0.8828], ["O", 0.5093, 0.7435, 0.6576], ["Ti", 0.1203, 0.3477, 0.7564], ["Hf", 0.232, 0.6802, 0.6005], ["O", 0.9652, 0.4918, 0.5112], ["Hf", 0.3968, 0.913, 0.8626], ["O", 0.4245, 0.0572, 0.4922], ["O", 0.364, 0.5153, 0.879], ["O", 0.0911, 0.2315, 0.9478], ["O", 0.5722, 0.8058, 0.8686], ["O", 0.6341, 0.5183, 0.8705], ["Hf", 0.5417, 0.8202, 0.5866], ["O", 0.0025, 0.7091, 0.9424], ["O", 0.0823, 0.9461, 0.6994], ["O", 0.1358, 0.4736, 0.8691], ["O", 0.4048, 0.6988, 0.582], ["O", 0.2593, 0.3367, 0.7884], ["Ti", 0.504, 0.6057, 0.6277], ["Ti", 0.1271, 0.1379, 0.5435], ["Hf", 0.6219, 0.7928, 0.8018], ["O", 0.6772, 0.2719, 0.884], ["O", 0.0822, 0.047, 0.6011], ["O", 0.5828, 0.4766, 0.5052], ["O", 0.5273, 0.8723, 0.5274], ["O", 0.1206, 0.2451, 0.7106], ["O", 0.8047, 0.805, 0.896], ["O", 0.5284, 0.0227, 0.888], ["O", 0.5689, 0.7442, 0.7423], ["O", 0.9609, 0.8185, 0.8254], ["O", 0.7253, 0.9214, 0.8175], ["O", 0.7504, 0.6678, 0.7979], ["Hf", 0.7086, 0.9435, 0.8873], ["O", 0.3988, 0.558, 0.7243], ["O", 0.4493, 0.1639, 0.7448], ["Hf", 0.4023, 0.6845, 0.7673], ["O", 0.3494, 0.02, 0.6852], ["O", 0.8871, 0.888, 0.7525], ["O", 0.6652, 0.5052, 0.7364], ["O", 0.5274, 0.6801, 0.9491], ["O", 0.2371, 0.0837, 0.7587], ["Hf", 0.7591, 0.4885, 0.5161], ["O", 0.1476, 0.6392, 0.6679], ["Ti", 0.0035, 0.5453, 0.6745], ["O", 0.0104, 0.3523, 0.7971], ["Ti", 0.1421, 0.7526, 0.8124], ["O", 0.5587, 0.4792, 0.6546], ["O", 0.6516, 0.2568, 0.7082], ["O", 0.0187, 0.394, 0.6456], ["Ti", 0.4788, 0.2309, 0.7989], ["O", 0.0856, 0.7435, 0.7545], ["O", 0.2309, 0.1735, 0.6434], ["Hf", 0.8017, 0.7381, 0.6188], ["O", 0.7946, 0.3409, 0.4845], ["O", 0.2337, 0.5725, 0.9517], ["O", 0.3912, 0.3931, 0.9821], ["O", 0.3389, 0.5479, 0.6323], ["O", 0.3515, 0.7426, 0.887], ["O", 0.8956, 0.3608, 0.9786], ["Hf", 0.9939, 0.4478, 0.5779], ["O", 0.6719, 0.877, 0.6249], ["Hf", 0.6297, 0.8487, 0.6912], ["Ti", 0.2384, 0.6144, 0.896], ["O", 0.9203, 0.5875, 0.7197], ["O", 0.4436, 0.8492, 0.8026], ["O", 0.774, 0.396, 0.816], ["O", 0.0544, 0.2688, 0.5758], ["O", 0.9381, 0.867, 0.6334], ["O", 0.2609, 0.6488, 0.8034], ["O", 0.5165, 0.6318, 0.815], ["O", 0.4147, 0.9465, 0.5935], ["O", 0.9227, 0.6025, 0.6293], ["O", 0.4336, 0.282, 0.8549], ["Hf", 0.1722, 0.8053, 0.7004], ["O", 0.1307, 0.4755, 0.7224], ["O", 0.5643, 0.9663, 0.7417], ["O", 0.3772, 0.3639, 0.477], ["O", 0.8187, 0.4554, 0.5728], ["O", 0.1386, 0.6408, 0.4788], ["O", 0.8236, 0.1202, 0.7775], ["Hf", 0.9093, 0.7044, 0.7678], ["O", 0.8873, 0.8679, 0.4774], ["O", 0.1885, 0.2177, 0.8632], ["O", 0.1944, 0.0254, 0.9636], ["O", 0.7586, 0.6541, 0.4948], ["O", 0.0239, 0.0211, 0.5178], ["Hf", 0.0548, 0.212, 0.6426], ["Hf", 0.3908, 0.9788, 0.757], ["Hf", 0.554, 0.3976, 0.7109], ["O", 0.8878, 0.8831, 0.986], ["Ti", 0.9819, 0.4504, 0.8449], ["Hf", 0.2821, 0.4919, 0.6873], ["O", 0.3524, 0.1996, 0.9295]]}, "structure_after_r2scan": {"lattice_angstrom": [[11.361, 0.0, 0.0], [0.0, 11.361, 0.0], [0.0, 0.0, 31.301]], "sites_fractional": [["Ge", 0.9749, 0.9777, 0.4581], ["Ge", 0.2637, 0.2683, 0.4524], ["Ge", 0.0236, 0.5323, 0.4594], ["Ge", 0.2322, 0.7411, 0.4553], ["Ge", 0.5212, 0.0446, 0.4499], ["Ge", 0.7279, 0.2415, 0.4465], ["Ge", 0.4837, 0.4608, 0.4589], ["Ge", 0.7778, 0.7592, 0.4532], ["Ge", 0.1236, 0.3848, 0.412], ["Ge", 0.3742, 0.1342, 0.4044], ["Ge", 0.1231, 0.8775, 0.4103], ["Ge", 0.3804, 0.6218, 0.4163], ["Ge", 0.6148, 0.3752, 0.4038], ["Ge", 0.8764, 0.125, 0.4106], ["Ge", 0.6241, 0.8752, 0.4151], ["Ge", 0.8855, 0.6281, 0.4071], ["Ge", 0.0027, 0.2527, 0.3652], ["Ge", 0.2486, 0.0004, 0.3634], ["Ge", 0.004, 0.7536, 0.3617], ["Ge", 0.2532, 0.5042, 0.3654], ["Ge", 0.4977, 0.2519, 0.3587], ["Ge", 0.7491, 0.9971, 0.3652], ["Ge", 0.5003, 0.7494, 0.3668], ["Ge", 0.7518, 0.5023, 0.3635], ["Ge", 0.125, 0.125, 0.3176], ["Ge", 0.375, 0.375, 0.3176], ["Ge", 0.125, 0.625, 0.3176], ["Ge", 0.375, 0.875, 0.3176], ["Ge", 0.625, 0.125, 0.3176], ["Ge", 0.875, 0.375, 0.3176], ["Ge", 0.625, 0.625, 0.3176], ["Ge", 0.875, 0.875, 0.3176], ["Ge", 0.0, 0.0, 0.2722], ["Ge", 0.25, 0.25, 0.2722], ["Ge", 0.0, 0.5, 0.2722], ["Ge", 0.25, 0.75, 0.2722], ["Ge", 0.5, 0.0, 0.2722], ["Ge", 0.75, 0.25, 0.2722], ["Ge", 0.5, 0.5, 0.2722], ["Ge", 0.75, 0.75, 0.2722], ["Ge", 0.125, 0.375, 0.2268], ["Ge", 0.375, 0.125, 0.2268], ["Ge", 0.125, 0.875, 0.2268], ["Ge", 0.375, 0.625, 0.2268], ["Ge", 0.625, 0.375, 0.2268], ["Ge", 0.875, 0.125, 0.2268], ["Ge", 0.625, 0.875, 0.2268], ["Ge", 0.875, 0.625, 0.2268], ["Ge", 0.0, 0.25, 0.1815], ["Ge", 0.25, 0.0, 0.1815], ["Ge", 0.0, 0.75, 0.1815], ["Ge", 0.25, 0.5, 0.1815], ["Ge", 0.5, 0.25, 0.1815], ["Ge", 0.75, 0.0, 0.1815], ["Ge", 0.5, 0.75, 0.1815], ["Ge", 0.75, 0.5, 0.1815], ["Ge", 0.125, 0.125, 0.1361], ["Ge", 0.375, 0.375, 0.1361], ["Ge", 0.125, 0.625, 0.1361], ["Ge", 0.375, 0.875, 0.1361], ["Ge", 0.625, 0.125, 0.1361], ["Ge", 0.875, 0.375, 0.1361], ["Ge", 0.625, 0.625, 0.1361], ["Ge", 0.875, 0.875, 0.1361], ["Ge", 0.0018, 0.9967, 0.0881], ["Ge", 0.2487, 0.2489, 0.0904], ["Ge", 0.0006, 0.501, 0.0888], ["Ge", 0.2492, 0.7463, 0.0916], ["Ge", 0.503, 0.9991, 0.0895], ["Ge", 0.7549, 0.2437, 0.0902], ["Ge", 0.5035, 0.5018, 0.0912], ["Ge", 0.7483, 0.7459, 0.0888], ["Ge", 0.1288, 0.3766, 0.0433], ["Ge", 0.373, 0.1229, 0.0454], ["Ge", 0.1218, 0.8577, 0.0439], ["Ge", 0.3774, 0.6276, 0.0464], ["Ge", 0.6268, 0.3713, 0.0483], ["Ge", 0.8789, 0.1231, 0.0404], ["Ge", 0.6233, 0.8694, 0.0419], ["Ge", 0.8702, 0.619, 0.0411], ["Ge", 0.9993, 0.2629, 0.9965], ["Ge", 0.2727, 0.9647, 0.0054], ["Ge", 0.9718, 0.7617, 0.9947], ["Ge", 0.2725, 0.4919, 0.0003], ["Ge", 0.4751, 0.2791, 0.0056], ["Ge", 0.764, 0.9789, 0.9978], ["Ge", 0.4775, 0.7597, 0.9964], ["Ge", 0.7734, 0.4564, 0.9998], ["O", 0.3699, 0.0606, 0.8171], ["Hf", 0.2415, 0.9961, 0.6221], ["O", 0.2179, 0.8272, 0.6413], ["Hf", 0.2522, 0.364, 0.851], ["O", 0.6997, 0.0025, 0.9476], ["O", 0.6171, 0.6569, 0.5959], ["O", 0.1094, 0.7977, 0.5686], ["Hf", 0.9735, 0.8935, 0.5687], ["Hf", 0.7724, 0.2174, 0.8348], ["Hf", 0.1723, 0.0671, 0.8235], ["O", 0.9645, 0.5923, 0.8151], ["O", 0.6006, 0.1701, 0.8052], ["O", 0.206, 0.8867, 0.8163], ["Hf", 0.8831, 0.9512, 0.6861], ["O", 0.7639, 0.7756, 0.6859], ["Ti", 0.7337, 0.4238, 0.8951], ["Hf", 0.628, 0.5001, 0.7978], ["Ti", 0.1931, 0.1369, 0.9238], ["O", 0.3776, 0.872, 0.9781], ["O", 0.1117, 0.547, 0.5806], ["O", 0.7125, 0.0039, 0.6955], ["Hf", 0.9203, 0.7057, 0.8834], ["O", 0.8577, 0.5391, 0.8839], ["O", 0.8378, 0.7871, 0.5616], ["Hf", 0.4883, 0.6377, 0.8886], ["Hf", 0.6512, 0.1109, 0.7404], ["O", 0.1042, 0.7081, 0.8716], ["O", 0.3411, 0.3353, 0.6938], ["O", 0.2994, 0.814, 0.7339], ["O", 0.8022, 0.0594, 0.863], ["Ti", 0.3642, 0.9439, 0.5271], ["O", 0.2766, 0.8359, 0.4977], ["O", 0.5522, 0.221, 0.9622], ["O", 0.9102, 0.1158, 0.6659], ["Hf", 0.4991, 0.1914, 0.9044], ["O", 0.7036, 0.4669, 0.9489], ["O", 0.8744, 0.3254, 0.8742], ["O", 0.1739, 0.2088, 0.4952], ["O", 0.0032, 0.0481, 0.8158], ["O", 0.4918, 0.3764, 0.7799], ["O", 0.2454, 0.0558, 0.556], ["O", 0.6332, 0.136, 0.4714], ["Ti", 0.8685, 0.9673, 0.805], ["Hf", 0.2663, 0.1734, 0.7055], ["O", 0.236, 0.0062, 0.8832], ["O", 0.4868, 0.7359, 0.6586], ["Ti", 0.0934, 0.3423, 0.7569], ["Hf", 0.2105, 0.6774, 0.6007], ["O", 0.957, 0.4853, 0.5084], ["Hf", 0.3767, 0.9104, 0.863], ["O", 0.4142, 0.0555, 0.4916], ["O", 0.3427, 0.5131, 0.8793], ["O", 0.074, 0.2289, 0.9487], ["O", 0.5525, 0.8014, 0.8694], ["O", 0.6136, 0.5145, 0.8711], ["Hf", 0.5163, 0.8147, 0.586], ["O", 0.9866, 0.7061, 0.9428], ["O", 0.0574, 0.9354, 0.6981], ["O", 0.1143, 0.4682, 0.8702], ["O", 0.3822, 0.6919, 0.5816], ["O", 0.233, 0.3351, 0.7885], ["Ti", 0.4812, 0.6002, 0.6279], ["Ti", 0.1118, 0.1351, 0.5409], ["Hf", 0.6029, 0.7859, 0.8035], ["O", 0.6545, 0.2693, 0.8833], ["O", 0.0616, 0.0429, 0.5993], ["O", 0.5712, 0.4783, 0.5044], ["O", 0.5078, 0.868, 0.5273], ["O", 0.0955, 0.2404, 0.7104], ["O", 0.7844, 0.8009, 0.8967], ["O", 0.5093, 0.0202, 0.8885], ["O", 0.5492, 0.7443, 0.7433], ["O", 0.9398, 0.8128, 0.8259], ["O", 0.7049, 0.9162, 0.818], ["O", 0.7296, 0.6604, 0.7982], ["Hf", 0.6886, 0.9405, 0.8887], ["O", 0.371, 0.5534, 0.7249], ["O", 0.423, 0.1616, 0.7444], ["Hf", 0.3836, 0.6813, 0.7671], ["O", 0.3213, 0.0147, 0.6853], ["O", 0.8657, 0.8821, 0.7526], ["O", 0.6353, 0.5044, 0.736], ["O", 0.512, 0.6781, 0.9494], ["O", 0.213, 0.0801, 0.7594], ["Hf", 0.7465, 0.4876, 0.5143], ["O", 0.1223, 0.6342, 0.6686], ["Ti", 0.9771, 0.5412, 0.6738], ["O", 0.9844, 0.3464, 0.798], ["Ti", 0.1239, 0.7492, 0.8129], ["O", 0.5326, 0.471, 0.6541], ["O", 0.6289, 0.2548, 0.7086], ["O", 0.9983, 0.3912, 0.6433], ["Ti", 0.455, 0.2253, 0.7985], ["O", 0.0649, 0.7398, 0.7555], ["O", 0.2063, 0.1682, 0.6431], ["Hf", 0.7777, 0.7383, 0.6172], ["O", 0.7818, 0.3361, 0.4859], ["O", 0.2213, 0.5706, 0.9533], ["O", 0.3856, 0.3942, 0.9828], ["O", 0.3144, 0.5476, 0.6339], ["O", 0.332, 0.7399, 0.8879], ["O", 0.8882, 0.3645, 0.9805], ["Hf", 0.9804, 0.4399, 0.5735], ["O", 0.6449, 0.8742, 0.6246], ["Hf", 0.6076, 0.8461, 0.6908], ["Ti", 0.2201, 0.6126, 0.8975], ["O", 0.8976, 0.5838, 0.7203], ["O", 0.425, 0.8475, 0.8029], ["O", 0.7472, 0.3867, 0.813], ["O", 0.0365, 0.2631, 0.5735], ["O", 0.9073, 0.8737, 0.6299], ["O", 0.2426, 0.6467, 0.8038], ["O", 0.4946, 0.6277, 0.8156], ["O", 0.39, 0.9392, 0.5932], ["O", 0.8979, 0.609, 0.6318], ["O", 0.412, 0.2798, 0.8543], ["Hf", 0.1507, 0.7975, 0.7007], ["O", 0.1055, 0.4704, 0.7236], ["O", 0.5376, 0.9674, 0.7392], ["O", 0.3689, 0.3636, 0.4765], ["O", 0.8078, 0.4608, 0.5715], ["O", 0.1292, 0.6386, 0.4774], ["O", 0.8013, 0.1138, 0.7772], ["Hf", 0.8887, 0.6989, 0.7683], ["O", 0.8777, 0.8658, 0.4762], ["O", 0.1683, 0.2144, 0.8632], ["O", 0.1864, 0.0243, 0.9648], ["O", 0.7486, 0.6503, 0.491], ["O", 0.0111, 0.0191, 0.5149], ["Hf", 0.0321, 0.2086, 0.6407], ["Hf", 0.3672, 0.9745, 0.7569], ["Hf", 0.5275, 0.3925, 0.7109], ["O", 0.8858, 0.888, 0.9853], ["Ti", 0.9624, 0.4479, 0.8457], ["Hf", 0.2553, 0.4862, 0.6877], ["O", 0.332, 0.2037, 0.9292]]}, "definitions": "The barrier for holes is the channel's valence edge less the insulator's, and that for electrons is the insulator's conduction edge less the channel's. By our own rule, the glass's valence edge passes over one filled level for every 20 anions, which in oxides usually puts it 0.2 to 0.7 eV under the highest, and with nitrogen can put it further. Its conduction edge passes over up to as many empty levels that are spread over fewer than ten atoms.", "run_times": ["r²SCAN and HSE06 on the channel's crystal in our DFT code (8 atoms): 44 s on 16 vCPUs (Intel Xeon).", "melt, quench and vibrations of the glass with PET-MAD, 6 runs (99 atoms): 1,071 to 1,687 s each on 4 vCPUs (AMD EPYC, Intel Xeon).", "r²SCAN relaxation of the glass in our DFT code, 6 runs (99 atoms): 210 to 593 s each on 16 vCPUs (AMD EPYC).", "levels of the glass in our DFT code, once with HSE06 and twice with dielectric-dependent PBE0, 6 runs (99 atoms): 359 to 707 s each on 16 vCPUs (AMD EPYC, Intel Xeon).", "melt and quench of the insulator on the channel with PET-MAD, 10 runs (224 atoms): 594 to 1,054 s each on 16 vCPUs (AMD EPYC, Intel Xeon).", "r²SCAN relaxation of the stack in our DFT code, 10 runs (224 atoms): 370 to 899 s each on 16 vCPUs (AMD EPYC, Intel Xeon)."]}